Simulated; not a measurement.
{"formula": "Mg8Au2Sn", "space_group": "Cm", "property": "optical response and colour of a metal", "method": {"name": "r²SCAN", "program": "dft", "known_error": "In our tests on 21 metals, its reflectance near 633 nm missed the measured one by 4 percentage points in the median, but by 19 to 28 in copper, TiN and AuAl₂, and in an earlier test by 38 in VN."}, "notes": ["The spectrum is that of independent particles, without local fields or spin–orbit coupling. The free electrons' damping isn't calculated, but taken as 0.1 eV. The transitions between bands are smeared by 0.1 eV, and their lifetimes, which would smooth peaks and dips, are left out.", "A reflectance is a flat surface's at normal incidence, and the colour is that of its mirror reflection in daylight. They and ε are means over polarisations. The film is free-standing and has that mean ε, and the sunlight is AM1.5G. The sphere is far smaller than the wavelength, and a value for a range is a mean over photon energy.", "The lowest plasmon is taken as the first energy at which ε₁ rises through zero with an ε₂ under 2, or under 5 if that zero is sharp. The strongest peak of energy loss can lie far higher. Over 8 eV ε₁ often grazes zero, so the plasmon can be many eV wide, and another zero could have counted. Its energy hasn't been tested against measurement.", "The remaining notes are on the crystal's structure and ground state.", "The crystal's structure is within 0.1 Å of space group Imm2."], "structure": {"cell": {"a": 15.763, "b": 4.656, "c": 6.856, "beta": 115.48}, "sites": [["Mg", "2a", 0, 0, 0], ["Mg", "2a", 0.0425, 0, 0.5971], ["Mg", "2a", 0.2087, 0, 0.0834], ["Mg", "2a", 0.3732, 0, 0.9272], ["Mg", "2a", 0.4168, 0, 0.4111], ["Mg", "2a", 0.5921, 0, 0.2825], ["Mg", "2a", 0.7069, 0, 0.7947], ["Mg", "2a", 0.8281, 0, 0.5254], ["Au", "2a", 0.5445, 0, 0.8467], ["Au", "2a", 0.8679, 0, 0.1709], ["Sn", "2a", 0.2083, 0, 0.5037]], "relaxed_in": "r²SCAN", "starting_structure": "a calculated one from the Alexandria database"}, "values": {"unscreened_plasma_energy_of_free_electrons_eV": 4.79, "least_unscreened_plasma_energy_over_polarisations_eV": 4.43, "polarisation_of_plasmon_and_onset": "in the direction in which the crystal conducts best", "lowest_plasmon_eV": 11.71, "interband_onset_eV": null, "reflectance_percent": {"450 nm": 71, "550 nm": 73, "633 nm": 70, "650 nm": 70}, "permittivity_at_633_nm": {"ε1": -15, "ε2": 29}, "interband_ε2": {"0.5 eV": 80, "0.75 eV": 59, "1 eV": 38, "1.25 eV": 37, "1.5 eV": 38, "2 eV": 29, "3 eV": 10, "5 eV": 2.4}, "plasmonic_quality_−ε1/ε2_at_633_nm": 0.51, "colour_CIELAB": {"L*": 88, "a*": -1, "b*": 1, "C*": 1}, "sunlight_absorbed_by_an_opaque_piece_percent": 28, "daylight_through_a_10_nm_film_percent": 16, "width_of_hyperbolic_range_eV": 0.0, "absorption_of_a_small_sphere_in_water_um2_per_um3": {"400 to 700 nm": 11, "700 to 1350 nm": 3.6}, "mean_interband_ε2_from_800_to_2500_nm": 47}, "ground_state": {"method": "r²SCAN", "program": "dft", "energy_above_hull_meV_per_atom": 74, "magnetic_order": "none"}, "notes_on_the_results": {"notes": ["The free electrons' plasma energy is 4.79 eV (5.1 along b, 4.8 perpendicular to the bc plane and 4.4 along c). The plasmon is given for light polarised in the direction in which the crystal conducts best. With the transitions between bands, the lowest plasmon lies at 11.71 eV, where that polarisation's ε₁ rises through zero and ε₂, with the free electrons' part, is 0.58.", "For light polarised in the direction in which the crystal conducts best, the ε₂ of the transitions between bands is already over 1 at 0.3 eV, the lowest energy that is looked at, so no onset is given. A clear window, in which it stays under 1 just above the plasmon, is looked for only where the plasmon lies under 5 eV.", "At 633 nm, depending on the polarisation, the reflectance runs from 66 to 73%, a contrast of 8 points by the unrounded values.", "The absorption of a small sphere of it in water has no strong, clear peak between 0.5 and 5 eV, but rises to 212 μm² per μm³ by 5 eV. The sphere's plasmon needs ε₁ near −3.5 and a small ε₂.", "The remaining notes are on the crystal's structure and ground state.", "The crystal's relaxation began in space group P1 with 11 atoms in the primitive cell, and ended within 0.03 Å of the higher symmetry of space group Cm."]}, "run_times": {"this_property": ["r²SCAN single point with independent-particle optics (11 atoms, 336 k-points, 168-point k-mesh for the optics, 133 bands, k·p interpolation between the k-points): 77 s on 16 vCPUs (AMD EPYC)."]}}